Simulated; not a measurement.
{"formula": "Sr3ZnN", "space_group": "Pm-3m", "property": "relaxed structure and formation energy", "method": {"name": "r²SCAN+rVV10", "program": "dft"}, "notes": ["A learned potential took the relaxation's first steps, and DFT finished it. No distortion of lower symmetry was looked for, except any that an order of spins or orbitals brings, so the crystal may be unstable against one.", "The hull is built from a list of measured and predicted phases of these elements, in the same method. Most of those were relaxed by a learned potential and then loosely by DFT, which in a few left the potential's cell as it was.", "The formation energy is relative to fcc Sr (ferromagnetic in r²SCAN+rVV10, unlike the real metal; the moments lower that metal by about 8 meV per Sr atom), hcp Zn and N₂ molecules.", "Our list of phases has no other structure of this formula, so none was compared."], "caution": "Some of these results are doubtful; see the notes after them.", "values": {"formation_energy_eV_per_atom": -0.442, "energy_above_hull_meV_per_atom": 66, "cohesive_energy_eV_per_atom": 2.9, "band_gap_eV": 0.0, "states_at_fermi_level_per_eV_per_atom": 0.04, "unenhanced_sommerfeld_coefficient_mJ_per_K2_per_mol_of_atoms": 0.09, "density_g_per_cm3": 4.0, "volume_Å3_per_atom": 28.4, "magnetic_order": "antiferromagnetic", "kind_of_order_is_decided_in_this_method": true, "net_moment_μB_per_formula_unit": 0.0, "dimensions_of_bonding": 3, "is_polar": false, "nearest_neighbours_Å": {"Sr–N": 2.61, "Sr–Zn": 3.69}, "neighbours": {"Sr": "2 N at 2.61 Å (180° apart), 8 Sr at 3.69 Å and 4 Zn at 3.69 Å", "Zn": "12 Sr at 3.69 Å [cuboctahedron]", "N": "6 Sr at 2.61 Å [NSr₆ octahedron]"}, "lowest_mixture_of_other_formulas": [{"formula": "Sr2N", "space_group": "R-3m", "share_of_atoms": 0.6, "formation_energy_eV_per_atom": -0.724, "structure_is_from": "the Materials Project"}, {"formula": "SrZn", "space_group": "Pnma", "share_of_atoms": 0.4, "formation_energy_eV_per_atom": -0.184, "structure_is_from": "the Materials Project"}], "energy_above_that_mixture_meV_per_atom": 66}, "structure": {"cell": {"a": 5.217}, "sites": [["Sr", "3c", 0, 0.5, 0.5], ["Zn", "1a", 0, 0, 0], ["N", "1b", 0.5, 0.5, 0.5]], "relaxed_in": "r²SCAN+rVV10", "before_relaxation": {"source": "a calculated one from the Alexandria database", "space_group": "Pm-3m", "cell": {"a": 5.269}, "sites": [["Sr", "3c", 0, 0.5, 0.5], ["Zn", "1a", 0, 0, 0], ["N", "1b", 0.5, 0.5, 0.5]]}}, "notes_on_the_results": {"notes": ["The states at the Fermi level are averaged over about 0.1 eV. Its bands overlap so little that this average may be what gives it most of them, so they and the Sommerfeld coefficient are only rough.", "Only some starts reach its moments, and DFT often gives such a metal moments that the real one lacks, so this one's may not be real.", "Any gap is under 0.05 eV, as the valence and conduction bands touch or nearly do.", "Its bands, in r²SCAN+rVV10, touch or overlap only slightly, and that functional can close a real gap."], "on_the_method": {"known_error": "On compounds with a large volume per atom in our tests, it missed measured formation enthalpies by 0.06 eV per atom and volumes by 1.7% on average. Its competing phases and elements may have used any of our builds. Put on one zero, their energies agreed within 0.13 meV per atom in nine of ten, but about one magnetic run in fifty ended in another state."}}, "run_times": {"relaxation_and_ground_state": ["The learned potential PET-MAD, first guess at the structure, which DFT may not use (5 atoms): 7 s on 4 vCPUs (AMD EPYC).", "r²SCAN+rVV10 single point, 8 runs: from 6 s (5 atoms, 256 k-points, light settings) to 20 s (10 atoms, 128 k-points, spin-polarised, light settings) on 4 vCPUs (Intel Xeon), summing to 88 s.", "r²SCAN+rVV10 relaxation, 4 runs (5 atoms, 256 k-points, spin-polarised, 4 steps): 14 to 17 s each on 4 vCPUs (Intel Xeon), summing to 61 s.", "r²SCAN+rVV10 relaxation, 3 runs (spin-polarised): from 6 s (5 atoms, 686 k-points, 2 steps) to 10 s (10 atoms, 7×7×7 k-mesh, 4 steps) on 16 vCPUs (Intel Xeon), summing to 24 s.", "r²SCAN+rVV10 single point with band energies, 3 runs (10 atoms, 7×7×7 k-mesh, spin-polarised): from 7 s (bands at 5 k-points) to 43 s (bands at 109 k-points) on 16 vCPUs (Intel Xeon), summing to 64 s.", "Together these used 34 vCPU-minutes."]}}